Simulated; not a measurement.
{"material": "amorphous Nb₀.₆Ta₀.₄O₂.₅ on Si", "family": "amorphous insulators on silicon, germanium and other cubic channels", "design": {"channel": "Si", "host": "Nb", "guest": "Ta", "share": 0.4, "nitrogen": 0}, "what": "one cell of amorphous Nb₀.₆Ta₀.₄O₂.₅", "formula": "Nb17Ta11O70", "method": "Quenched from the melt with the learned potential PET-MAD, which also gave the vibrations, and relaxed with its cell in r²SCAN (our DFT code). The gap with vibrations is from one snapshot, so its difference from the gap at rest is noisy. A gap is at Γ. It passes over one filled level for every 20 anions, and up to as many empty ones that are spread over fewer than ten atoms. Our DFT code is version 0.2.0, and VASP is version 6.6.1, in our patched build r10. PET-MAD gives forces in two ways, as the gradient of its energy and by a quicker direct prediction, which needn't agree with it. This cell was quenched with the gradient, and the glasses in the method's own check against measurements with the direct forces. The optical permittivity is from r²SCAN in VASP.", "check_against_measurements": {"summary": "This method failed its check, against internal photoemission from one group on 12 channels and photoemission from seven groups on silicon. Between channels, a change in the insulator's conduction edge over the channel's valence edge was 0.68 eV off (root mean square), where 0.5 was allowed and predicting no change gives 0.70. A change of insulator was 0.69 eV off for electrons, against 0.64, and 0.87 for holes, against 0.92. Without silica, both were about twice as far off as predicting no change. Against internal photoemission, the conduction edges of insulators other than silica lay 0.5 eV too low on silicon, on average, and 0.5 eV too high on germanium. Barriers for holes were 0.7 eV too high on average, and Al₂O₃'s and HfO₂'s on silicon 0.9 to 2.3 eV too high. Nine of the alloy channels weren't compared, SiGe among them. The channel's gap, which the barrier for electrons subtracts, is unchecked, as are the density, the permittivity and the bonds.", "properties": {}}, "caveats": ["By our own rule, a cell is partly crystallised if its cations' strongest Bragg peak is over half a perfect crystal's. Glassy ones have 0.15 to 0.4 of it, and some lie between.", "The hybrid's gaps of these glasses can miss those of real films by about 2 eV either way. Silica's is 9.9 eV against a measured 8.9 (Afanas'ev and Stesmans, 2000)."], "quench_ps": 13.8, "partly_crystallised": false, "density_g_cm3": 4.807, "optical_permittivity_zz": 4.05, "gap_ev": {"r2scan": 3.614, "hse06": 4.635, "dielectric_dependent_pbe0": 5.37, "dielectric_dependent_pbe0_with_vibrations": 5.08}, "cations": {"Nb": {"anions_around": 5.235, "median_bond_angstrom": 1.935}, "Ta": {"anions_around": 5.727, "median_bond_angstrom": 1.957}}, "largest_force_left_ev_angstrom": 0.028, "structure_from_learned_potential": {"lattice_angstrom": [[11.765, 0.0, 0.0], [0.0, 11.765, 0.0], [0.0, 0.0, 11.765]], "sites_fractional": [["O", 0.7391, 0.178, 0.7361], ["Nb", 0.541, 0.7143, 0.1496], ["Nb", 0.0894, 0.799, 0.0513], ["Nb", 0.0431, 0.6695, 0.3229], ["O", 0.6433, 0.9475, 0.7248], ["O", 0.45, 0.3788, 0.9059], ["O", 0.1988, 0.173, 0.0394], ["Nb", 0.0775, 0.9958, 0.814], ["Nb", 0.1746, 0.2426, 0.1657], ["O", 0.9418, 0.3174, 0.9531], ["O", 0.0501, 0.0982, 0.6518], ["O", 0.7588, 0.866, 0.3338], ["Nb", 0.9644, 0.012, 0.5573], ["Ta", 0.7751, 0.0418, 0.8018], ["O", 0.1794, 0.2559, 0.546], ["O", 0.0005, 0.53, 0.7925], ["O", 0.3134, 0.9393, 0.3645], ["O", 0.4114, 0.8622, 0.8214], ["Ta", 0.8423, 0.2595, 0.3975], ["O", 0.3251, 0.7282, 0.4967], ["Ta", 0.7334, 0.348, 0.6712], ["Nb", 0.481, 0.9524, 0.7154], ["O", 0.762, 0.2424, 0.0589], ["O", 0.2514, 0.7767, 0.9956], ["O", 0.5563, 0.9542, 0.3553], ["O", 0.8305, 0.3369, 0.2601], ["O", 0.0545, 0.8691, 0.7224], ["O", 0.5439, 0.1757, 0.9184], ["O", 0.3229, 0.2892, 0.7355], ["Nb", 0.9415, 0.386, 0.8085], ["O", 0.731, 0.4593, 0.0972], ["O", 0.4965, 0.7327, 0.994], ["Ta", 0.1672, 0.9543, 0.3154], ["O", 0.1411, 0.9031, 0.1677], ["O", 0.6911, 0.4982, 0.6349], ["O", 0.0667, 0.716, 0.902], ["Nb", 0.6956, 0.0007, 0.2587], ["O", 0.0803, 0.6828, 0.1602], ["O", 0.089, 0.3031, 0.782], ["O", 0.1053, 0.9416, 0.9517], ["O", 0.2137, 0.077, 0.7788], ["Ta", 0.799, 0.597, 0.1165], ["O", 0.4656, 0.5654, 0.5854], ["O", 0.8791, 0.7025, 0.7085], ["O", 0.4864, 0.5583, 0.1415], ["Nb", 0.4522, 0.8528, 0.4098], ["O", 0.7403, 0.7633, 0.5402], ["O", 0.4437, 0.9159, 0.5685], ["Nb", 0.1437, 0.3827, 0.4417], ["O", 0.8923, 0.121, 0.4811], ["O", 0.68, 0.6646, 0.227], ["O", 0.7157, 0.0279, 0.9492], ["O", 0.1655, 0.1107, 0.2701], ["O", 0.5698, 0.316, 0.6968], ["O", 0.1415, 0.7836, 0.3531], ["O", 0.4486, 0.1028, 0.7348], ["O", 0.8814, 0.6448, 0.255], ["O", 0.2876, 0.3717, 0.117], ["Nb", 0.3051, 0.6176, 0.597], ["O", 0.5238, 0.3204, 0.1078], ["O", 0.642, 0.8563, 0.1187], ["O", 0.8061, 0.9897, 0.1433], ["O", 0.9336, 0.5098, 0.0816], ["O", 0.2405, 0.4812, 0.5349], ["Ta", 0.3618, 0.7144, 0.9067], ["Ta", 0.7557, 0.8021, 0.698], ["Ta", 0.7796, 0.7128, 0.3777], ["O", 0.2208, 0.3325, 0.3242], ["O", 0.058, 0.9612, 0.4407], ["Nb", 0.8801, 0.356, 0.0992], ["O", 0.345, 0.564, 0.9677], ["O", 0.5469, 0.7339, 0.4527], ["Nb", 0.1854, 0.2186, 0.6991], ["O", 0.7559, 0.7041, 0.0091], ["Nb", 0.4105, 0.442, 0.054], ["O", 0.9299, 0.0632, 0.84], ["Nb", 0.6111, 0.2, 0.0614], ["O", 0.3308, 0.6608, 0.7556], ["O", 0.9886, 0.3232, 0.4279], ["Ta", 0.7741, 0.8782, 0.0233], ["O", 0.4439, 0.7778, 0.2501], ["O", 0.8994, 0.3309, 0.6619], ["O", 0.7956, 0.8617, 0.8526], ["O", 0.751, 0.1295, 0.3281], ["O", 0.9288, 0.8337, 0.0553], ["O", 0.742, 0.3146, 0.5031], ["O", 0.704, 0.5815, 0.4344], ["O", 0.584, 0.0836, 0.1637], ["O", 0.0254, 0.2967, 0.1603], ["O", 0.779, 0.4033, 0.8188], ["Ta", 0.6126, 0.6233, 0.5663], ["Ta", 0.469, 0.2609, 0.7996], ["Nb", 0.0342, 0.6887, 0.7524], ["O", 0.0897, 0.5309, 0.3748], ["O", 0.9314, 0.721, 0.4356], ["O", 0.8409, 0.9491, 0.6495], ["O", 0.6216, 0.7139, 0.7094], ["O", 0.1392, 0.6581, 0.643]]}, "structure_after_r2scan": {"lattice_angstrom": [[11.942, -0.249, 0.314], [-0.249, 11.615, 0.072], [0.314, 0.072, 11.693]], "sites_fractional": [["O", 0.7406, 0.1835, 0.7367], ["Nb", 0.5537, 0.7057, 0.1382], ["Nb", 0.0851, 0.7938, 0.0551], ["Nb", 0.0369, 0.6656, 0.3323], ["O", 0.641, 0.9476, 0.7293], ["O", 0.457, 0.379, 0.8938], ["O", 0.1735, 0.1652, 0.0306], ["Nb", 0.0602, 0.0107, 0.8254], ["Nb", 0.17, 0.2396, 0.1567], ["O", 0.9514, 0.325, 0.9474], ["O", 0.0477, 0.1119, 0.6545], ["O", 0.7619, 0.8671, 0.3349], ["Nb", 0.9751, 0.0128, 0.5629], ["Ta", 0.7681, 0.0463, 0.8038], ["O", 0.1918, 0.2521, 0.5367], ["O", 0.9946, 0.5445, 0.7847], ["O", 0.3218, 0.9315, 0.3506], ["O", 0.4065, 0.8547, 0.8182], ["Ta", 0.847, 0.2505, 0.3965], ["O", 0.3314, 0.7204, 0.4891], ["Ta", 0.7385, 0.3518, 0.6715], ["Nb", 0.4813, 0.9479, 0.7111], ["O", 0.7695, 0.2533, 0.0535], ["O", 0.2403, 0.7707, 0.9985], ["O", 0.5592, 0.948, 0.3495], ["O", 0.8417, 0.3337, 0.2615], ["O", 0.0447, 0.888, 0.7228], ["O", 0.5444, 0.174, 0.9081], ["O", 0.3283, 0.2909, 0.7314], ["Nb", 0.9432, 0.3946, 0.8026], ["O", 0.7454, 0.4665, 0.1176], ["O", 0.4855, 0.7418, 0.9985], ["Ta", 0.177, 0.9504, 0.3149], ["O", 0.1328, 0.9009, 0.1669], ["O", 0.688, 0.5007, 0.6442], ["O", 0.0634, 0.7261, 0.8971], ["Nb", 0.6987, 0.9948, 0.257], ["O", 0.0756, 0.6777, 0.1657], ["O", 0.0944, 0.3283, 0.7614], ["O", 0.0619, 0.94, 0.9626], ["O", 0.197, 0.0933, 0.7927], ["Ta", 0.8089, 0.6117, 0.1165], ["O", 0.4583, 0.5641, 0.5951], ["O", 0.8759, 0.7133, 0.7101], ["O", 0.5062, 0.5487, 0.1278], ["Nb", 0.4528, 0.8375, 0.405], ["O", 0.7393, 0.7651, 0.5447], ["O", 0.4475, 0.9097, 0.5663], ["Nb", 0.1414, 0.3798, 0.4411], ["O", 0.9047, 0.1092, 0.4735], ["O", 0.6885, 0.672, 0.2332], ["O", 0.7084, 0.0368, 0.9547], ["O", 0.1718, 0.1089, 0.2651], ["O", 0.5755, 0.3053, 0.6853], ["O", 0.1403, 0.7819, 0.3526], ["O", 0.4371, 0.0956, 0.7298], ["O", 0.88, 0.6296, 0.2656], ["O", 0.3015, 0.3485, 0.1071], ["Nb", 0.299, 0.6154, 0.6025], ["O", 0.5376, 0.3157, 0.0894], ["O", 0.6388, 0.8676, 0.1267], ["O", 0.8173, 0.9855, 0.1352], ["O", 0.9383, 0.5241, 0.0623], ["O", 0.2317, 0.4816, 0.5477], ["Ta", 0.356, 0.7079, 0.912], ["Ta", 0.7517, 0.8036, 0.6995], ["Ta", 0.7748, 0.7094, 0.3782], ["O", 0.2155, 0.3453, 0.315], ["O", 0.0825, 0.9654, 0.4537], ["Nb", 0.8889, 0.3668, 0.0968], ["O", 0.3515, 0.558, 0.9771], ["O", 0.5523, 0.7333, 0.4598], ["Nb", 0.1888, 0.2303, 0.6943], ["O", 0.7141, 0.6994, 0.0202], ["Nb", 0.4252, 0.4288, 0.0454], ["O", 0.9192, 0.0795, 0.8425], ["Nb", 0.6249, 0.193, 0.0471], ["O", 0.3209, 0.6491, 0.765], ["O", 0.9946, 0.3124, 0.4263], ["Ta", 0.7721, 0.8725, 0.0277], ["O", 0.4587, 0.7563, 0.2545], ["O", 0.9027, 0.3434, 0.6551], ["O", 0.7893, 0.8658, 0.8592], ["O", 0.7565, 0.1217, 0.3317], ["O", 0.9033, 0.7836, 0.0679], ["O", 0.7507, 0.3108, 0.5051], ["O", 0.6969, 0.5775, 0.4426], ["O", 0.5977, 0.0902, 0.1651], ["O", 0.0302, 0.3086, 0.1546], ["O", 0.7818, 0.4024, 0.8209], ["Ta", 0.6055, 0.6215, 0.5775], ["Ta", 0.47, 0.2529, 0.7914], ["Nb", 0.0308, 0.7062, 0.7487], ["O", 0.085, 0.5325, 0.3925], ["O", 0.9259, 0.7269, 0.4363], ["O", 0.84, 0.9549, 0.6557], ["O", 0.6153, 0.7118, 0.7199], ["O", 0.1436, 0.6804, 0.6419]]}, "run_times": ["r²SCAN and HSE06 on the channel's crystal in our DFT code (8 atoms): 26 s on 16 vCPUs (Intel Xeon).", "melt and quench of the insulator on the channel with PET-MAD, 10 runs (209 atoms): 807 to 1,215 s each on 16 vCPUs (AMD EPYC).", "r²SCAN relaxation of the stack in our DFT code, 10 runs (209 atoms): 118 to 696 s each on 16 vCPUs (AMD EPYC, Intel Xeon).", "melt, quench and vibrations of the glass with PET-MAD, on its energy's gradient, 6 runs (98 atoms): 3,064 to 4,422 s each on 4 vCPUs (AMD EPYC).", "r²SCAN relaxation of the glass in our DFT code, 6 runs (98 atoms): 240 to 503 s each on 16 vCPUs (AMD EPYC, Intel Xeon).", "levels of the glass in our DFT code, once with HSE06 and twice with dielectric-dependent PBE0, 6 runs (98 atoms): 241 to 470 s each on 16 vCPUs (AMD EPYC, Intel Xeon)."]}